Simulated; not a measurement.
{"formula": "Ag3BO3", "space_group": "R-3c", "property": "point defect", "of": {"defect": "Ge on B's site"}, "method": {"name": "HSE06 supercell at one k-point, with the atoms held where r²SCAN left them after a search in PBEsol, and corrected for its size", "program": "VASP 6.6.1, with our DFT code for the band gap and the permittivities, and pydefect 0.10.1 for the correction"}, "notes": ["Charges from +1 to −1 were calculated, in a supercell of 56 atoms whose images lie 9.9 Å apart. There, at one mean-value k-point, away from Γ, VASP relaxed eight defect structures with PBEsol, and then, with r²SCAN, the best at each charge that the defect held. A relaxation stops, often at its first step in the second functional, once it is predicted to gain under 4 meV more in the first or 8 meV in the second, and that gain is counted. One that runs out of steps may have up to 50 meV left. The size correction (after Kumagai and Oba) uses a static permittivity of 9.0 to 14.2 by axis.", "Only the nearest neighbours are listed, so longer bonds may be left out.", "The remaining notes are on the crystal's structure and ground state.", "r²SCAN puts Cu's and Ag's filled d levels too high, so such a compound's gap is typically 0.8 to 1.5 eV too narrow, and can close."], "caution": "Some of these results are doubtful; see the notes after them.", "values": {"host_band_gap_eV": 2.21, "stable_charges": [1, 0, -1], "transition_levels": [{"charges": "+1/0", "above_valence_band_eV": 0.89, "below_conduction_band_eV": 1.33}, {"charges": "0/-1", "above_valence_band_eV": 1.6, "below_conduction_band_eV": 0.62}]}, "structure": {"cell": {"a": 9.93, "c": 13.399}, "sites": [["Ag", "36f", 0.0025, 0.4945, 0.1232], ["B", "12c", 0, 0, 0.1252], ["O", "36f", 0.0093, 0.143, 0.1247]], "relaxed_in": "r²SCAN", "starting_structure": "a measured one from the Crystallography Open Database"}, "ground_state": {"method": "r²SCAN", "program": "our DFT code", "energy_above_hull_meV_per_atom": 0, "magnetic_order": "none"}, "notes_on_the_results": {"notes": ["VASP then ran HSE06 on three of the defect's structures and on the perfect cell, with the atoms held. Those are the states that were stable in r²SCAN or might become so, and the hybrid hasn't tested any other charge. The valence-band top is the perfect cell's highest level, moved by r²SCAN's step from its k-point to the true top, and the gap of 2.2 eV is HSE06's by our DFT code.", "As the Fermi level rises through the gap, the defect's charge goes from +1 to 0, then −1. (+1/0) lies 0.89 eV above the valence-band top and 1.33 eV below the conduction-band bottom. (0/−1) lies 1.60 eV above the valence-band top and 0.62 eV below the conduction-band bottom.", "Counting from the valence-band top, the study from r²SCAN's energies, in the same gap, has (+1/0) at 1.06 eV; (0/−1) at 1.63 eV.", "At a charge of +1, it has 3 O at 1.75 Å, where B had 3 O at 1.38 Å, and lies 0.4 Å off the site. At a charge of 0, with one unpaired electron and 71% of the atoms' spin on one Ge and three O, it has 3 O at 1.80 Å, where B had 3 O at 1.38 Å, and lies 0.5 Å off the site. At a charge of −1, it has 3 O at 1.85 Å, where B had 3 O at 1.38 Å, and lies 0.6 Å off the site.", "At a charge of +1, HSE06 leaves a force of 1.2 eV/Å, net of any in the perfect cell, on an atom, so that state might gain up to some tenths of an eV by relaxing."], "on_the_method": {"known_error": "Twenty donors' levels were 0.13 eV from measured ones on average, but the eight deeper than 0.1 eV were 0.3 off and the worst 1.2."}}, "run_times": {"this_property": ["Our DFT code, r²SCAN single point (28 atoms, 32 k-points): 12 s on 4 vCPUs (AMD EPYC).", "Our DFT code, HSE06 single point with band energies (28 atoms, 50 k-points, bands at 2 k-points): 3.4 min on 16 vCPUs (AMD EPYC).", "Our DFT code, r²SCAN single point with band energies (28 atoms, 54 k-points, bands at 4 k-points): 17 s on 4 vCPUs (AMD EPYC).", "Our DFT code, r²SCAN DFPT Γ-point phonons, permittivity and Born charges with their ground state (28 atoms, 80 k-points, further k-points of its own for the field's response): 3.0 min on 16 vCPUs (AMD EPYC).", "pydefect, finite-size charge corrections, 9 runs: 2 to 3 s each on 4 vCPUs (AMD EPYC), summing to 24 s.", "Its runs, timed or not, include those on the perfect crystal, and the semilocal search for the defect's structures."]}}